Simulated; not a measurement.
{"formula": "TiPtSn", "space_group": "F-43m", "property": "relaxed structure and ground state", "method": {"name": "vdW-DF2", "program": "VASP 6.6.1", "in_general": "The crystal is relaxed with density functional theory in VASP, a plane-wave PAW code, using vdW-DF2, a nonlocal van der Waals functional, with spin. DFT starts from a learned potential's guess (PET-MAD or PET-OMat) where that lies near the starting structure, and from the starting structure too where the guess goes far. A few collinear magnetic orders are tried wherever a moment survives, and the relaxation keeps the starting symmetry unless such an order lowers it. All this is at 0 K, for perfectly ordered crystals, without zero-point energy, spin–orbit coupling or a Hubbard U. VASP gives the energies, forces and stresses, and our own optimiser moves the atoms and the cell, with the stress corrected for the finite cutoff."}, "values": {"volume_Å3_per_atom": 21.73, "density_g_per_cm3": 9.21, "formation_energy_eV_per_atom": -0.702, "band_gap_eV": 0.7, "least_direct_gap_eV": 1.26, "magnetic_order": "none"}, "structure": {"cell": {"a": 6.389}, "sites": [["Ti", "4a", 0, 0, 0], ["Pt", "4c", 0.25, 0.25, 0.25], ["Sn", "4b", 0.5, 0.5, 0.5]], "relaxed_in": "vdW-DF2", "starting_structure": "a measured one from the Crystallography Open Database", "before_relaxation": {"space_group": "F-43m", "cell": {"a": 6.16}, "sites": [["Ti", "4a", 0, 0, 0], ["Pt", "4c", 0.25, 0.25, 0.25], ["Sn", "4b", 0.5, 0.5, 0.5]]}}, "measured": ["Measured at an unlisted temperature: a = 6.160 Å (Palstra et al., Journal of Magnetism and Magnetic Materials 67, 331, 1987; COD 1522660). The relaxed volume is 11.6% larger."], "notes_on_the_results": {"notes": ["Relaxed TiPtSn: space group F-43m, 3 atoms in the primitive cell, 21.73 Å³ per atom, 9.21 g/cm³", "Neighbours: Ti has 4 Pt at 2.77 Å and 6 Sn at 3.19 Å. Pt has 4 Ti at 2.77 Å and 4 Sn at 2.77 Å. Sn has 4 Pt at 2.77 Å and 6 Ti at 3.19 Å.", "Formation energy: −0.702 eV per atom, from hcp Ti (space group P6_3/mmc), fcc Pt (space group Fm-3m) and grey Sn (space group Fd-3m).", "Magnetism: no moments survive from a start with parallel spins.", "Band gap (vdW-DF2): 0.70 eV, indirect, from Γ to X. The least direct gap is 1.26 eV, at a point near k = (0.26, 0.26, 0.03). Here k is in the reciprocal axes of the conventional cell."]}, "run_times": {"this_calculation": ["VASP, vdW-DF2 single point, 3 runs (3 atoms): from 26 s (4×4×4 k-mesh, spin-polarised, light settings) to 35 s (7×7×7 k-mesh) on 16 vCPUs, summing to 95 s.", "The learned potential PET-OMat, finite-difference Hessian to precondition DFT's relaxation (3 atoms): 12 s on 4 vCPUs (AMD EPYC).", "VASP, vdW-DF2 relaxation (3 atoms, 5×5×5 k-mesh, 3 steps): 35 s on 16 vCPUs (Intel Xeon).", "VASP, vdW-DF2 single point with band energies (3 atoms, 7×7×7 k-mesh, bands at 96 k-points): 56 s on 16 vCPUs (Intel Xeon).", "Together these used 50 vCPU-minutes."]}}